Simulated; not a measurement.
{"formula": "MoSe2", "space_group": "R3m", "property": "quasiparticle band gap", "method": {"name": "G₀W₀ from r²SCAN, without phonons or spin–orbit coupling, but for the values that name the coupling", "program": "dft", "known_error": "In our tests on nine chalcogenides, nitrides and silicides of early transition metals, G₀W₀ from r²SCAN missed the measured gap by 0.15 eV on average, and was usually too wide."}, "notes": ["For the gap with spin–orbit coupling, each band edge is moved as the coupling moves it in r²SCAN.", "The DFT code gives the quasiparticle levels, and our own scripts extrapolate them in plane waves and k-points and interpolate them onto a denser mesh of k-points.", "Coordinates of k are in the reciprocal axes of the conventional cell."], "structure": {"cell": {"a": 3.308, "c": 19.604}, "sites": [["Mo", "3a", 0, 0, 0], ["Se", "3a", 0, 0, 0.2489], ["Se", "3a", 0, 0, 0.4178]], "relaxed_in": "r²SCAN+rVV10", "starting_structure": "a calculated one from the Open Quantum Materials Database"}, "values": {"band_gap_eV": 1.27, "gap_type": "indirect", "valence_top_at": "zone-boundary point k = (0, 0, 1.5)", "conduction_bottom_at": "near k = (0.19, 0.19, 0)", "least_direct_gap_eV": 1.81, "least_direct_gap_at": "near k = (0.33, 0.33, 0.25)", "numerical_error_eV": 0.08, "quasiparticle_weight_at_valence_top": 0.74, "quasiparticle_weight_at_conduction_bottom": 0.75, "gap_between_the_same_states_in_r²SCAN_eV": 1.02, "gap_between_the_same_states_with_bare_exchange_eV": 5.5, "band_gap_with_spin_orbit_eV": 1.25, "least_direct_gap_with_spin_orbit_eV": 1.7}, "measured": ["Measured on MoSe2 (R3m): optical gap 1.54 eV (nanostructure, 1 layer, photoluminescence).", "Measured on MoSe2 (3-layer polytype, R3m): optical gap 1.4 eV (nanostructure, 2 layers, 4 K, photoluminescence).", "Measured on MoSe2 (P63/mmc): smallest direct gap 1.47 eV (single crystal, optical absorption).", "Measured on MoSe2 (2H, P63/mmc): smallest direct gap 1.69 eV (single crystal, 77 K, A exciton series limit, E perpendicular to c, exciton absorption series).", "Measured on MoSe2 (P63/mmc): smallest direct gap 1.54 eV (spectroscopic ellipsometry)."], "ground_state": {"method": "r²SCAN+rVV10", "program": "dft", "energy_above_hull_meV_per_atom": 0, "band_gap_eV": 1.0, "magnetic_order": "none"}, "notes_on_the_results": {"notes": ["G₀W₀ starts from r²SCAN without rVV10, whose gap on this structure is 1.02 eV.", "On 256 k-points, with the screening and the empty bands cut off at 100 eV, G₀W₀'s gap is an unconverged 1.24 eV. Extrapolating the mesh, from 128 and 256 points, changes that by 0.00 eV. Extrapolating the basis, by runs with harder PAW files and cutoffs of up to 400 eV on a coarser mesh, and by a remainder that is fitted to higher cutoffs in small cells, changes it by +0.03 eV. An edge lies between the mesh's points, where the correction is interpolated. The numerical error is about ±0.08 eV, mostly from carrying the basis's effect from the coarser mesh to the edge states."]}, "run_times": {"this_property": ["G₀W₀@r²SCAN quasiparticle energies with their ground state, 6 runs (3 atoms): from 9 s (16 k-points, 164 bands, 100 eV screening cutoff) to 12 min (256 k-points, 164 bands, 100 eV screening cutoff) on 4 vCPUs, summing to 21 min.", "r²SCAN single point, 2 runs (3 atoms): 2 s (196 k-points) and 7 s (722 k-points) on 4 vCPUs (AMD EPYC).", "r²SCAN single point with band energies, 4 runs (3 atoms, 196 k-points): from 3 s (bands at 19 k-points) to 6 s (bands at 112 k-points) on 4 vCPUs, summing to 17 s.", "r²SCAN+SOC single point with band energies (3 atoms, 196 k-points, with a search for the band edges): 47 s on 4 vCPUs (Intel Xeon).", "r²SCAN+rVV10 single point with band energies (3 atoms, 196 k-points, bands at 2 k-points): 8 s on 4 vCPUs (Intel Xeon).", "Together these used 90 vCPU-minutes."]}}